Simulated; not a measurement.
{"title": "A matched pair for the selective deposition of Mo: Mo(CO)₆, with nPrCOOH as the inhibitor, on Mo(110) and on Si₃N₄", "precursor": "Mo(CO)₆ [hexacarbonylmolybdenum]", "inhibitor": "nPrCOOH [butanoic acid]", "co-reactant": "H₂ [hydrogen]", "series": ["Selective deposition: Mo(CO)₆ [hexacarbonylmolybdenum], after each inhibitor, on two surfaces. The first is bare Mo(110), and the second is amorphous Si₃N₄ with 4.3 NH₂ and 4.3 NH per nm²"], "method": "Plane-wave PAW DFT, on periodic slabs. Learned potentials quenched any glass and proposed the poses and paths, and r²SCAN+rVV10 refined the lowest, so it gives the structures, bond lengths and charges. The other functionals' energies are single points on those structures, with hybrids only where the slab has a gap. A lower pose or path may exist, and only a few sorts of first reaction were searched. On a layer those were up to three sorts at what is left of the surface, and one attack on the inhibitor.", "known_errors": "Such calculations failed our test of whether they predict a measured selectivity. A kinetic rule, which we fixed beforehand, turned their energies into a call of growth on one surface, on the other, or with no selectivity. It was right for 22 of 50 published cases (44%), where always saying “no selectivity” is right for 25. Of the 25 selective cases it got 6 and had 3 backwards, and it called 9 of the other 25 selective. Where all the functionals agreed it was right for 19 of 38. On 24 further cases it got 11, as does that same guess. This tests the slabs, the energies and that rule together, and says nothing of any one energy's accuracy. The simpler comparisons of rates that are given here weren't tested themselves, and neither they nor the methods' agreement should be read as a forecast of whether or where a film grows. Each surface is one small, ideal patch, which is taken to stay as it is. A rate is that of the most reactive site that was found, however scarce, so a face with few such sites can seem as reactive as one with many. Steps, grain boundaries, dirt, later reactions, the precursor's decomposition in the gas and the growth of nuclei are left out, so a ratio of first steps' rates isn't a film's selectivity. This method's transition states missed our check against measurements: r²SCAN+rVV10 put 18 of 19, mostly of small molecules on silicon and metals, lower against the gas than experiments do, and was off by 0.38 eV on average (76% of their mean size, or 3.7 decades in a rate at 250 °C), and rev-vdW-DF2 by 0.30 eV (59%). A second check judged r²SCAN+rVV10's mean errors by pass marks that we fixed beforehand. Its measurements are mostly of small molecules, and its desorptions mostly of weakly bound ones, near 200 K. The 55 free-energy barriers to desorption from metals were 22% off, mostly too high, which passes, but is no better than guessing one value for all (rev-vdW-DF2 was 30% off, mostly too low, and misses). Without Au and Ag r²SCAN+rVV10's error is 32%, which would miss. The 31 on bare oxides and graphite were 18% off, which passes (rev-vdW-DF2 was 29% off, and misses). The 20 prefactors of desorption were 1.5 decades off, mostly too high, which only just passes, but is no better than guessing one value for all. The 16 free-energy barriers to a first reaction on metals were 26% off, mostly too low, which misses (rev-vdW-DF2 was 26% off, mostly too low, and misses). The 14 free-energy barriers to a layer's decomposition on metals were 51% off, mostly too high, which misses, and is no better than guessing one value for all (rev-vdW-DF2 was 50% off, and misses). The worst was four times too high, in a perfect layer that left its fragments no free site, and 3 more layers gave no value. The 10 chances that a precursor reacts at a collision were 4.2 decades off, too high in 8, which misses, and is no better than guessing one value for all (rev-vdW-DF2 was 4.0 decades off, too high in 8, and misses). About half of those references are our estimates from the dose that saturates a face, whereas the calculation is for its best site. The 12 chances that H₂ or CH₄ reacts at a collision with a metal were 1.6 decades off, too high in 12, which passes (rev-vdW-DF2 was 1.0 decades off, too high in 10, and passes). The 43 full layers' densities were 27% off, which misses. On metals the outcome was right for 42 of 43 molecules that react on heating, and 18 of 27 that leave whole, which misses. Another 5 of its slowest cases hadn't ended. No rate was checked for a precursor of Mo, Ru or Hf, on a native oxide, or for any precursor on a layer. The Si₃N₄ slab isn't in its lowest form. The values here count from the slab as it was prepared, unless they say otherwise.", "definitions": "Energies are electronic ones, in eV, with no zero-point term. A binding energy, a top and a reaction energy count from the surface and the molecule apart, and are negative where they lie lower. A reaction's top is its highest saddle, or what stands in for one, and its products may lie higher still. Its barrier is that top above the whole molecule's bound state, as it's given. No barrier was searched between that state and the gas or a path's start, so the desorption barrier is taken as the binding's size. A reaction's values are those of the site where its path was followed, and its product may lie lower at another. A table of the fastest reaction's rates takes each method's own fastest at each temperature. But on a layer each reaction's way in from the gas was followed too, and gives the top where it's the harder step. A layer's loss counts from the intact layer, with any co-reactant apart. It's that of one of the better-held molecules, so a weaker one may go sooner, and the last ones later. A method that has no value for it is given r²SCAN+rVV10's in the fates. Those and the uptakes are a freshly dosed layer's, before any co-reactant. A star marks what is bound to the surface, and ·H a molecule or ligand that has taken up a hydrogen.", "rates": {"about": "Rates are by transition-state theory, from each named method's energies on r²SCAN+rVV10's structures, with a value for each temperature. The spread is the range of the methods' logarithms. rev-vdW-DF2 and optB88-vdW are close kin, so their agreement shows little. Gases are ideal, with their translation, rigid rotation, symmetry number and spin. Calculated vibrations are r²SCAN+rVV10's harmonic ones, of the whole molecule and of the surface's light atoms that it engages. A small imaginary one counts as real, and any under 50 cm⁻¹ is raised to that. Estimated vibrations come from a rule of ours, which turns a gas's rigid motions into soft vibrations and is fitted to calculated ones, so their prefactors are only typical ones. On 919 calculated states, most of them outside that fit, it misses the free energy's thermal part by 12% on average (about 13-fold in a rate at 280 °C), and by far more with bulky ligands, so it's shifted to match a like calculated state where there is one. For a bulky precursor that is bonded or reacting on an insulator's layer, that shift instead comes from fits of ours to how tightly its structure is held, made on about 4,000 calculated states. With each face left out in turn, they miss those states' thermal part by 5% on average (about threefold in a rate at 250 °C). They're less sure in the most crowded states, and at a top that is no saddle. On a conductor's layer the same fits are used, and are less sure, since they were made on insulators. They're corrected there by half of their mean miss on the clean face, for that precursor or else for others. Every site is taken to cover 0.2 nm², to match the calculated one, to ignore its neighbours and to trap each molecule that strikes it while it's empty. Desorption follows from that by detailed balance. “At once” marks a constant over kT/h, about 10¹³ s⁻¹, where this theory fails and no spread is given. A reaction's rate is how fast an unreacted site is converted for good, if that were its only reaction. A product can fall back until its by-product leaves, or until a further step uses it up, which is assumed to take a second. Only the time that a site spends unreacted is counted, so a rate can exceed that step's. A layer's group that leaves as a molecule counts as lost only once it's in the gas. An H atom that splits off an arriving molecule on a metal is assumed not to return. The rate includes the wait for a molecule, so it can't exceed the collisions, and methods that all reach that limit may still differ on the barrier. Tunnelling, other conformers and a weakly bound molecule's free gliding are left out, so the spread isn't the whole error. These are single steps on an ideal face, and not rates of growth.", "celsius": [150, 250, 350], "pressures_Pa": {"precursor": 10, "inhibitor": 100, "co-reactant": 100}}, "surfaces": {"Mo(110)": {"is": "bare Mo(110)", "work_function_eV": {"r²SCAN+rVV10": 4.74}}, "Si₃N₄": {"is": "amorphous Si₃N₄ with 4.3 NH₂ and 4.3 NH per nm²", "note": "This is one patch of 1.2 nm² of one glass, whose sites differ from each other and from other patches'. Its top has tetrahedra that share an edge, which may be unusually reactive.", "slab's_band_edges_from_the_vacuum_eV": {"r²SCAN+rVV10": {"highest_filled": -4.53, "lowest_empty": -0.76}, "HSE06-D3(BJ)": {"highest_filled": -5.15, "lowest_empty": -0.75}}}}, "precursor_on_the_clean_surfaces": {"Mo(110)": {"cell": "1.12 nm², 64 atoms before the gas, 3×3 k-points and 540 eV", "doubts": ["Some of these results are doubtful; see the notes after them."], "whole_molecule": {"held_by": "9 bonds between its C and the face's Mo, 4 bonds between its Mo and the face's Mo and 5 bonds between its O and the face's Mo", "shortest_distances_Å": {"its C to the face's Mo": 2.02, "its Mo to the face's Mo": 2.69, "its O to the face's Mo": 2.12}, "its_most_stretched_bond": "Mo–C, by 22%", "bader_charge_of_the_bound_molecule_e": -3.18, "binding_energy_eV": {"r²SCAN+rVV10": -5.35, "rev-vdW-DF2": -4.77, "optB88-vdW": -4.51, "spread": "0.84 eV (16%)"}, "vibrations": "calculated", "desorption": {"log10_prefactor_per_second_at_250_C": 20.0, "log10_rate_constant_per_second": {"r²SCAN+rVV10": [-44.3, -32.0, -23.7], "rev-vdW-DF2": [-37.4, -26.4, -19.0], "optB88-vdW": [-34.3, -23.9, -16.9], "spread": [10.0, 8.1, 6.8]}}}, "fastest_reaction_by_r²SCAN+rVV10_at_250_C": {"equation": "Mo(CO)₆ → Mo(CO)₅* + CO*", "doubts": ["Some of these results are doubtful; see the notes after them."], "sort": "scission of its Mo–CO bond", "lengths_at_its_top_Å": {"Mo–C, parting": 2.7}, "bader_charge_of_the_gas's_atoms_at_its_end_e": -3.06, "reaction_energy_eV": {"r²SCAN+rVV10": -5.92, "rev-vdW-DF2": -5.3, "optB88-vdW": -5.03, "spread": "0.89 eV (15%)"}, "vibrations": "calculated", "log10_prefactor_per_second_at_250_C": 12.5, "notes_on_the_results": {"doubts": ["One of its bonds parts where no saddle was located, so its saddle is that of another stage.", "Its reaction energy is that of a lower form of the product, to which no way was calculated."]}}, "notes_on_the_results": {"doubts": ["The bound molecule has a bond far longer than in the gas (Mo–C, by 22%), so it's only loosely called whole."]}}, "Si₃N₄": {"whole_molecule": {"held_by": "1 hydrogen bond between its O and the face's H", "shortest_distances_Å": {"its O to the face's H": 2.25}, "bader_charge_of_the_bound_molecule_e": -0.04, "binding_energy_eV": {"r²SCAN+rVV10": -0.55, "rev-vdW-DF2": -0.41, "optB88-vdW": -0.62, "HSE06-D3(BJ)": -0.67, "ωB97M-V": -0.6, "spread": "0.26 eV (47%)"}, "vibrations": "calculated", "desorption": {"log10_prefactor_per_second_at_250_C": 16.8, "log10_rate_constant_per_second": {"r²SCAN+rVV10": [11.6, 12.6, "at once"], "rev-vdW-DF2": ["at once", "at once", "at once"], "optB88-vdW": [10.7, 11.9, 12.7], "HSE06-D3(BJ)": [10.1, 11.4, 12.3], "ωB97M-V": [10.9, 12.1, 12.8]}}}, "fastest_reaction_by_r²SCAN+rVV10_at_250_C": {"equation": "Mo(CO)₆ → Mo(CO)₅* + CO", "sort": "loss of its CO to the gas", "lengths_at_its_top_Å": {"Mo–C, parting": 2.66, "Mo–N, forming": 2.89}, "reaction_energy_with_the_by_product_in_the_gas_eV": {"r²SCAN+rVV10": -0.04, "rev-vdW-DF2": 0.04, "optB88-vdW": -0.15, "HSE06-D3(BJ)": -0.2, "ωB97M-V": -0.19, "spread": "0.24 eV"}, "desorption_barrier_of_the_by_product_eV": {"r²SCAN+rVV10": 0.32, "rev-vdW-DF2": 0.29, "optB88-vdW": 0.37, "HSE06-D3(BJ)": 0.35, "ωB97M-V": 0.32, "spread": "0.08 eV (25%)"}, "vibrations": "calculated", "log10_prefactor_per_second_at_250_C": 12.6}, "other_reactions": [{"equation": "Mo(CO)₆ → MoC₆O₆(NH₂)*, with what it took from the face in brackets", "doubts": ["Some of these results are doubtful; see the notes after them."], "r²SCAN+rVV10": {"reaction_energy_eV": -0.6}, "notes_on_the_results": {"doubts": ["Its reaction energy is that of a lower form of the product, to which no way was calculated."]}}]}}, "inhibitor_on_the_clean_surfaces": {"Mo(110)": {"cell": "1.12 nm², 64 atoms before the gas, 3×3 k-points and 540 eV", "whole_molecule": {"held_by": "1 bond between its C and the face's Mo and 4 bonds between its O and the face's Mo", "shortest_distances_Å": {"its C to the face's Mo": 2.16, "its O to the face's Mo": 2.14}, "its_most_stretched_bond": "C–O, by 20%", "bader_charge_of_the_bound_molecule_e": -1.04, "binding_energy_eV": {"r²SCAN+rVV10": -2.06, "rev-vdW-DF2": -1.79, "optB88-vdW": -1.84, "spread": "0.27 eV (13%)"}, "vibrations": "calculated", "desorption": {"log10_prefactor_per_second_at_250_C": 18.5, "log10_rate_constant_per_second": {"r²SCAN+rVV10": [-5.8, -1.1, 2.0], "rev-vdW-DF2": [-2.6, 1.5, 4.2], "optB88-vdW": [-3.2, 1.0, 3.8], "spread": [3.2, 2.6, 2.2]}}}, "fastest_reaction_by_r²SCAN+rVV10_at_250_C": {"equation": "nPrCOOH → C₄H₇O* + O* + H*, in which further bonds part too", "sort": "scission of its O–H bond", "lengths_at_its_top_Å": {"O–H, parting": 1.24}, "bader_charge_of_the_gas's_atoms_at_its_end_e": -2.72, "vibrations": "calculated", "log10_prefactor_per_second_at_250_C": 12.6, "notes_on_the_results": {"doubts": ["Bonds other than its own changed too, and the energies include that."]}}, "other_reactions": [{"equation": "nPrCOOH → C₄H₇O₂* + H*, by C–H scission", "doubts": ["Some of these results are doubtful; see the notes after them."], "notes_on_the_results": {"doubts": ["Its reaction energy is that of a lower form of the product, to which no way was calculated."]}}]}, "Si₃N₄": {"whole_molecule": {"held_by": "1 hydrogen bond between its H and the face's N and 2 hydrogen bonds between its O and the face's H", "shortest_distances_Å": {"its H to the face's N": 1.56, "its O to the face's H": 1.89}, "its_most_stretched_bond": "O–H, by 8%", "bader_charge_of_the_bound_molecule_e": -0.11, "binding_energy_eV": {"r²SCAN+rVV10": -1.13, "rev-vdW-DF2": -1.03, "optB88-vdW": -1.18, "HSE06-D3(BJ)": -1.19, "ωB97M-V": -1.08, "spread": "0.16 eV (14%)"}, "vibrations": "calculated", "desorption": {"log10_prefactor_per_second_at_250_C": 18.2, "log10_rate_constant_per_second": {"r²SCAN+rVV10": [5.6, 8.0, 9.6], "rev-vdW-DF2": [6.8, 9.0, 10.4], "optB88-vdW": [4.9, 7.5, 9.2], "HSE06-D3(BJ)": [4.8, 7.4, 9.1], "ωB97M-V": [6.1, 8.5, 10.0], "spread": [2.0, 1.6, 1.3]}}}, "fastest_reaction_by_r²SCAN+rVV10_at_250_C": {"equation": "NH₂* + nPrCOOH → C₄H₇O₂* + NH₃", "sort": "condensation of its O–H with the face's N–H group", "lengths_at_its_top_Å": {"O–H, parting": 2.08, "H–N, forming": 1.02, "Si–O, forming": 1.74}, "desorption_barrier_of_the_by_product_eV": {"r²SCAN+rVV10": 0.24, "rev-vdW-DF2": 0.18, "optB88-vdW": 0.22, "HSE06-D3(BJ)": 0.23, "ωB97M-V": 0.24, "spread": "0.06 eV (25%)"}, "vibrations": "calculated", "log10_prefactor_per_second_at_250_C": 13.1}, "other_reactions": [{"equation": "nPrCOOH → C₄H₇O₂* + H*, by O–H scission, opening one of the face's Si–N bonds", "notes_on_the_results": {"doubts": ["At 250 °C its product mostly falls back."]}}]}}, "inhibitor_layers": {"Mo(110)": {"form": "a layer of C₄H₇O and O from nPrCOOH, held by C–Mo and O–Mo bonds (nPrCOOH → C₄H₇O* + O* + ½ H₂)", "doubts": ["Some of these results are doubtful; see the notes after them."], "molecules_in_the_cell": 6, "molecules_per_nm2": 3.9, "height_Å": 5.7, "bonds_to_the_face_of_its_largest_fragment": {"C–Mo": {"for_each_molecule": 3.0, "mean_Å": 2.28}, "O–Mo": {"for_each_molecule": 2.2, "mean_Å": 2.17}}, "share_of_the_face_hidden_from_above": 0.97, "widest_opening_from_above_Å": 0.7, "widest_opening_with_one_missing_Å": 2.4, "energy_of_adding_the_first_eV": {"r²SCAN+rVV10": -4.09, "rev-vdW-DF2": -3.81, "optB88-vdW": -3.86, "spread": "0.28 eV (7%)"}, "loss_by_heat": {"equation": "C₄H₇O* → C₃H₇* + CO*", "doubts": ["An acid's layer on a metal may also decompose by C–O or C–H scission, which wasn't searched, and so may go far sooner than this.", "Some of these results are doubtful; see the notes after them."], "reaction_energy_eV": {"r²SCAN+rVV10": 1.34, "rev-vdW-DF2": 1.34, "optB88-vdW": 1.33, "spread": "0.01 eV (1%)"}, "vibrations": "calculated and estimated", "log10_rate_of_crossing_its_top_per_molecule_per_second": {"r²SCAN+rVV10": [-3.4, -0.2, 2.0], "rev-vdW-DF2": [-3.3, -0.1, 2.0], "optB88-vdW": [-3.1, 0.0, 2.2], "spread": [0.3, 0.2, 0.2]}, "notes_on_the_results": {"doubts": ["By r²SCAN+rVV10 at 250 °C its product mostly falls back, so its rate of crossing is an upper limit on its decomposing by this path.", "In C₄H₇O* → C₃H₇* + CO* nothing was followed to the gas. Its products lie where the path ended, which may be far above their lowest places. So the molecule may decompose nearly as fast as it crosses that top."]}}, "loss_by_H₂": {"equation": "C₄H₇O* + H₂ → C₄H₈O + H* (one of its paths)", "doubts": ["Some of these results are doubtful; see the notes after them."], "reaction_energy_with_the_by_product_in_the_gas_eV": {"r²SCAN+rVV10": 0.97, "rev-vdW-DF2": 0.9, "optB88-vdW": 1.03, "spread": "0.13 eV (13%)"}, "vibrations": "calculated", "log10_rate_per_molecule_per_second": {"r²SCAN+rVV10": [-2.8, -0.6, 0.5], "rev-vdW-DF2": [-2.2, -0.6, 0.2], "optB88-vdW": [-3.5, -1.2, 0.0], "spread": [1.3, 0.6, 0.5]}, "notes_on_the_results": {"doubts": ["One of its bonds parts where no saddle was located, so its saddle is that of another stage.", "The layer is crowded, in that its weakest molecule gains 1.3 eV less than a lone one in r²SCAN+rVV10. Any one molecule's loss can relieve that, so a fast loss may only thin the layer."]}}, "notes_on_the_results": {"doubts": ["A lone molecule's first product reacted further as DFT relaxed it, and the layer is of what it became. In a crowded layer that might not happen."]}}, "Si₃N₄": {"form": "a layer of C₄H₇O₂ from nPrCOOH, held by O–Si bonds, in place of some of the face's NH₂ (nPrCOOH + NH₂* → C₄H₇O₂* + NH₃)", "molecules_in_the_cell": 5, "molecules_per_nm2": 4.3, "height_Å": 4.5, "bonds_to_the_face": {"O–Si": {"for_each_molecule": 1.0, "mean_Å": 1.67}}, "hydrogen_bonds": {"the face's N–H to its O": {"for_each_molecule": 0.6, "mean_Å": 2.08}}, "share_of_the_face_hidden_from_above": 0.94, "widest_opening_from_above_Å": 1.7, "widest_opening_with_one_missing_Å": 3.1, "face's_protons_left_in_the_cell": {"N–H": 5}, "energy_of_adding_the_first_eV": {"r²SCAN+rVV10": -0.9, "rev-vdW-DF2": -0.82, "optB88-vdW": -0.98, "HSE06-D3(BJ)": -0.88, "ωB97M-V": -0.96, "spread": "0.16 eV (18%)"}, "loss_by_heat": {"equation": "C₄H₇O₂* + H* → C₃H₈ + CO₂*", "doubts": ["Some of these results are doubtful; see the notes after them."], "reaction_energy_with_the_by_product_in_the_gas_eV": {"r²SCAN+rVV10": 0.63, "rev-vdW-DF2": 0.49, "optB88-vdW": 0.7, "HSE06-D3(BJ)": 0.58, "ωB97M-V": 0.76, "spread": "0.27 eV (43%)"}, "vibrations": "calculated", "log10_rate_per_molecule_per_second": {"r²SCAN+rVV10": [-28.3, -20.3, -14.9], "rev-vdW-DF2": [-25.9, -18.4, -13.3], "optB88-vdW": [-27.0, -19.3, -14.1], "HSE06-D3(BJ)": [-30.1, -21.8, -16.2], "ωB97M-V": [-33.0, -24.2, -18.1], "spread": [7.1, 5.8, 4.8]}, "notes_on_the_results": {"doubts": ["The layer is crowded, in that its weakest molecule gains 0.3 eV less than a lone one in r²SCAN+rVV10. Any one molecule's loss can relieve that, so a fast loss may only thin the layer."]}}, "loss_by_H₂": {"equation": "C₄H₇O₂* + H₂ → nPrCOOH + H*", "doubts": ["Some of these results are doubtful; see the notes after them."], "reaction_energy_with_the_by_product_in_the_gas_eV": {"r²SCAN+rVV10": 1.23, "rev-vdW-DF2": 1.07, "optB88-vdW": 1.37, "HSE06-D3(BJ)": 1.02, "ωB97M-V": 1.34, "spread": "0.35 eV (28%)"}, "vibrations": "calculated", "log10_rate_per_molecule_per_second": {"r²SCAN+rVV10": [-18.7, -14.5, -11.7], "rev-vdW-DF2": [-18.0, -13.9, -11.2], "optB88-vdW": [-19.2, -14.9, -12.0], "HSE06-D3(BJ)": [-18.1, -14.0, -11.3], "ωB97M-V": [-21.7, -17.0, -13.7], "spread": [3.7, 3.1, 2.5]}, "notes_on_the_results": {"doubts": ["The layer is crowded, in that its weakest molecule gains 0.3 eV less than a lone one in r²SCAN+rVV10. Any one molecule's loss can relieve that, so a fast loss may only thin the layer."]}}}}, "precursor_on_a_full_layer": {"Mo(110)": {"note": "These take the layer as given, though r²SCAN+rVV10 doesn't show it to stay at 350 °C.", "cell": "1.54 nm², with 166 atoms in the slab and its layer, 2×2 k-points and a cutoff of 540 eV", "whole_molecule": {"held_by": "no bond or hydrogen bond, going by distances", "shortest_distances_Å": {"its C to an inhibitor's H": 2.69}, "height_of_its_Mo_above_the_undisturbed_layer's_highest_heavy_atom_Å": 2.0, "bader_charge_of_the_bound_molecule_e": -0.02, "binding_energy_eV": {"r²SCAN+rVV10": -0.49, "rev-vdW-DF2": -0.38, "optB88-vdW": -0.62, "spread": "0.24 eV (49%)"}, "vibrations": "estimated", "desorption": {"log10_prefactor_per_second_at_250_C": 16.4, "log10_rate_constant_per_second": {"r²SCAN+rVV10": [11.9, 12.7, "at once"], "rev-vdW-DF2": ["at once", "at once", "at once"], "optB88-vdW": [10.3, 11.5, 12.3]}}}, "other_reactions": [{"equation": "Mo(CO)₆ → Mo(CO)₅* + CO*", "doubts": ["Some of these results are doubtful; see the notes after them."], "r²SCAN+rVV10": {"reaction_energy_eV": -0.14}, "notes_on_the_results": {"doubts": ["Its saddle wasn't followed down to the reactants and the products.", "The search moved inhibitors by up to 1.6 Å across the face, and the energies include that. No barrier to those moves was calculated, so the layer may block more than this shows."]}}]}, "Si₃N₄": {"whole_molecule": {"held_by": "no bond or hydrogen bond, going by distances", "shortest_distances_Å": {"its O to an inhibitor's H": 2.45}, "height_of_its_Mo_above_the_undisturbed_layer's_highest_heavy_atom_Å": 1.2, "bader_charge_of_the_bound_molecule_e": -0.02, "binding_energy_eV": {"r²SCAN+rVV10": -0.51, "rev-vdW-DF2": -0.39, "optB88-vdW": -0.67, "HSE06-D3(BJ)": -0.53, "ωB97M-V": -0.58, "spread": "0.28 eV (55%)"}, "vibrations": "estimated", "desorption": {"log10_prefactor_per_second_at_250_C": 16.4, "log10_rate_constant_per_second": {"r²SCAN+rVV10": [11.6, 12.6, "at once"], "rev-vdW-DF2": ["at once", "at once", "at once"], "optB88-vdW": [9.8, 11.1, 11.9], "HSE06-D3(BJ)": [11.5, 12.5, 13.1], "ωB97M-V": [10.8, 11.9, 12.6]}}}, "fastest_reaction_by_r²SCAN+rVV10_at_250_C": {"equation": "[C₄H₇O₂]* + Mo(CO)₆ → [C₄H₇O₂]Mo(CO)₅* + CO, where the inhibitor's group is in square brackets", "doubts": ["Its by-product was started where a simple model of dispersion holds it well, so it may bind more strongly elsewhere on the surface."], "sort": "an attack at a lone pair of the inhibitor's O", "lengths_at_its_top_Å": {"Mo–C, parting": 2.98, "Mo–O, forming": 2.8}, "reaction_energy_with_the_by_product_in_the_gas_eV": {"r²SCAN+rVV10": 0.36, "rev-vdW-DF2": 0.56, "optB88-vdW": 0.2, "HSE06-D3(BJ)": 0.42, "ωB97M-V": 0.19, "spread": "0.37 eV (103%)"}, "desorption_barrier_of_the_by_product_eV": {"r²SCAN+rVV10": 0.13, "rev-vdW-DF2": 0.11, "optB88-vdW": 0.17, "HSE06-D3(BJ)": 0.13, "ωB97M-V": 0.13, "spread": "0.06 eV (46%)"}, "vibrations": "calculated and estimated", "log10_prefactor_per_second_at_250_C": 12.3}, "other_reactions": [{"equation": "Mo(CO)₆ → Mo(CO)₅* + CO", "r²SCAN+rVV10": {"reaction_energy_with_the_by_product_in_the_gas_eV": 1.62}}, {"equation": "Mo(CO)₆ → MoC₆O₆(NH₂)*, with what it took from the face in brackets", "doubts": ["Some of these results are doubtful; see the notes after them."], "r²SCAN+rVV10": {"reaction_energy_eV": 0.58}, "notes_on_the_results": {"doubts": ["At 250 °C its product mostly falls back.", "Its saddle wasn't followed down to the reactants and the products."]}}]}}, "precursor_on_a_layer_with_one_molecule_missing": {"Mo(110)": {"note": "These take the layer as given, though r²SCAN+rVV10 doesn't show it to stay at 350 °C.", "cell": "1.54 nm², with 153 atoms in the slab and its layer, 2×2 k-points and a cutoff of 540 eV", "doubts": ["Some of these results are doubtful; see the notes after them."], "whole_molecule": {"held_by": "bonding of its C to the face's Mo, bonding of its O to the face's Mo and bonding of its Mo to the face's Mo", "shortest_distances_Å": {"its C to the face's Mo": 2.11, "its O to the face's Mo": 2.07}, "height_of_its_Mo_above_the_undisturbed_layer's_highest_heavy_atom_Å": -1.9, "bader_charge_of_the_bound_molecule_e": -1.48, "binding_energy_eV": {"r²SCAN+rVV10": -0.93, "rev-vdW-DF2": -0.55, "optB88-vdW": -0.73, "spread": "0.38 eV (41%)"}, "vibrations": "estimated", "desorption": {"log10_prefactor_per_second_at_250_C": 18.9, "log10_rate_constant_per_second": {"r²SCAN+rVV10": [8.4, 10.4, 11.8], "rev-vdW-DF2": [12.9, "at once", "at once"], "optB88-vdW": [10.7, 12.3, "at once"], "spread": [4.5, null, null]}}}, "other_reactions": [{"doubts": ["Its top is a structure with a sum of its reacting bonds' lengths held where, in DFT's own scan along that, the force on its spring changed sign.", "Some of these results are doubtful; see the notes after them."], "r²SCAN+rVV10": {"reaction_energy_with_the_by_product_in_the_gas_eV": -0.73}, "notes_on_the_results": {"doubts": ["Its top is a constrained structure, and no saddle.", "Other bonds changed too, or an inhibitor was pushed up, and the energies include that."]}}], "notes_on_the_results": {"doubts": ["The whole precursor also has a lower state between the inhibitors. In r²SCAN+rVV10 it lies at -1.13 eV from the gas, and a held structure on that way in at +0.04. The rates don't wait in it, and so may be too high where it's cool."]}}, "Si₃N₄": {"whole_molecule": {"held_by": "no bond or hydrogen bond, going by distances", "shortest_distances_Å": {"its O to the face's H": 2.48}, "height_of_its_Mo_above_the_undisturbed_layer's_highest_heavy_atom_Å": 1.0, "bader_charge_of_the_bound_molecule_e": -0.03, "binding_energy_eV": {"r²SCAN+rVV10": -0.65, "rev-vdW-DF2": -0.54, "optB88-vdW": -0.82, "HSE06-D3(BJ)": -0.66, "ωB97M-V": -0.69, "spread": "0.28 eV (43%)"}, "vibrations": "estimated", "desorption": {"log10_prefactor_per_second_at_250_C": 16.4, "log10_rate_constant_per_second": {"r²SCAN+rVV10": [10.0, 11.3, 12.1], "rev-vdW-DF2": [11.4, 12.3, 13.0], "optB88-vdW": [8.0, 9.6, 10.7], "HSE06-D3(BJ)": [9.9, 11.1, 12.0], "ωB97M-V": [9.5, 10.9, 11.8], "spread": [3.4, 2.7, 2.3]}}}, "fastest_reaction_by_r²SCAN+rVV10_at_250_C": {"equation": "[C₄H₇O₂]* + Mo(CO)₆ → [C₄H₇O₂]Mo(CO)₅* + CO, where the inhibitor's group is in square brackets", "sort": "an attack at a lone pair of the inhibitor's O", "lengths_at_its_top_Å": {"Mo–C, parting": 2.98, "Mo–O, forming": 2.79}, "reaction_energy_with_the_by_product_in_the_gas_eV": {"r²SCAN+rVV10": 0.48, "rev-vdW-DF2": 0.63, "optB88-vdW": 0.34, "HSE06-D3(BJ)": 0.53, "ωB97M-V": 0.33, "spread": "0.30 eV (62%)"}, "desorption_barrier_of_the_by_product_eV": {"r²SCAN+rVV10": 0.12, "rev-vdW-DF2": 0.05, "optB88-vdW": 0.17, "HSE06-D3(BJ)": 0.06, "ωB97M-V": 0.13, "spread": "0.12 eV (100%)"}, "vibrations": "calculated and estimated", "log10_prefactor_per_second_at_250_C": 12.3}, "other_reactions": [{"equation": "Mo(CO)₆ → Mo(CO)₅* + CO", "doubts": ["Some of these results are doubtful; see the notes after them."], "r²SCAN+rVV10": {"reaction_energy_with_the_by_product_in_the_gas_eV": 0.86}, "notes_on_the_results": {"doubts": ["Its saddle wasn't followed down to the reactants and the products."]}}, {"equation": "Mo(CO)₆ → MoC₆O₆(NH₂)*, with what it took from the face in brackets", "r²SCAN+rVV10": {"reaction_energy_eV": -0.4}}]}}, "comparison": {"about": "These are calculated steps on ideal slabs, and no forecast of whether or where a film grows, even where the methods agree. A rule that we built on such steps called 22 of 50 published cases of selective deposition rightly (44%), where always saying “no selectivity” gets 25. What follows comes from the same states as the rates above. The precursor's uptake is how often an empty site gains it for at least a second. Where the bound molecule stays that long, every collision is assumed to count, less any that a calculated saddle before that state turns back. Otherwise it's the collisions times the chance of its likeliest reaction that leaves its central atom there. It has a range where a product can fall back or carry that atom off, or where the whole molecule, if it ignored its neighbours, would fill most sites but leaves within a second, as the further step that uses that state up takes a second or no time. Where r²SCAN+rVV10 has a by-product leave within that second, its calculated exit is the further step, and gives no range. By our own criterion the inhibitor stays where a lone molecule takes the layer's form within 100 s at 100 Pa, and then can't return to the gas within a second. A form that loses an H to a metal, or an acidic one to a bare metallic nitride's N or a metal's adsorbed O (whose hop to the metal is assumed), stays instead unless it's over 0.2 eV uphill in free energy, with that H adsorbed or gone as H₂ at 0.1 Pa, and always where we lack the H's energy. The layer is then taken to be complete, unless heat removes one of its molecules, or takes one over the top of a scission on a metal (other than a β hydrogen's), within a second, which may only thin it, and the precursor then has no rate. Nor has it where a form that wouldn't last crosses such a top, or loses one of two fragments other than H, sooner than it returns to the gas. Otherwise, where no form stays the surface is taken to be clean, though a few molecules may still break there, and where only another form does, whose layer wasn't calculated, the precursor has no rate. A layer is full by our own cut-off on what a further molecule gains, and a missing molecule's site is as it was before the inhibitor came. Further bonds, cross-links and reactions of a molecule's leftover ligands are left out, and only a few sorts of loss were searched. A form that has given off a by-product is assumed not to return, though on a hydroxylated oxide it might, by taking a neighbouring OH's proton.", "the_inhibitor's_fate": {"Mo(110)": {"note": "These leave out a possible way of decomposing, which wasn't searched.", "r²SCAN+rVV10": ["stays as fragments", "stays as fragments", "may decompose"], "rev-vdW-DF2": ["stays as fragments", "stays as fragments", "may decompose"], "optB88-vdW": ["stays as fragments", "may decompose", "may decompose"]}, "Si₃N₄": {"r²SCAN+rVV10": ["stays", "stays", "stays"], "rev-vdW-DF2": ["stays", "stays", "stays"], "optB88-vdW": ["stays", "stays", "stays"], "HSE06-D3(BJ)": ["stays", "stays", "stays"], "ωB97M-V": ["stays", "stays", "stays"]}}, "log10_of_the_precursor's_uptake_on_Mo(110)_over_that_on_Si₃N₄": {"without the inhibitor": {"r²SCAN+rVV10": [11.8, 10.3, 9.3], "rev-vdW-DF2": [13.2, 11.5, 10.3], "optB88-vdW": [10.4, 9.2, 8.4], "spread": [2.8, 2.3, 1.9]}}, "at_250_C": {"the inhibitor": "By r²SCAN+rVV10, on Mo(110) the inhibitor stays as fragments, and on Si₃N₄ it stays. On Mo(110) heat breaks up a better-held molecule of the layer in very roughly 10^0 s (C₄H₇O* → C₃H₇* + CO*, +1.3 eV), though its fragments lie so high, where its path ended, that they would nearly always rejoin. What that leaves can differ from the calculated gap. On Mo(110) H₂ removes a better-held molecule of the layer in very roughly 10^1 s (C₄H₇O* + H₂ → C₄H₈O + H* (one of its paths), +1.0 eV), which may only thin it, as it's crowded. What that leaves can differ from the calculated gap. On Mo(110) the layer is of what a lone molecule went on to become (nPrCOOH → C₄H₇O* + O* + ½ H₂) after scission of its O–H bond, which might not happen in a crowd. On Mo(110) one more molecule would still lower the free energy, by about 1.4 eV, so a real layer is probably denser, and may block better. On Mo(110) the layer may decompose far sooner than calculated, by a scission that wasn't searched. By optB88-vdW, on Mo(110) it may decompose. The film's own surface is like Mo(110), so in this model further doses of the inhibitor would fare on the film as they do there.", "without the inhibitor": "By r²SCAN+rVV10, on Mo(110) the precursor binds by 5.4 eV and stays, and is assumed to be taken up at every collision, which is an upper limit, as any barrier on its way in is left out. On Mo(110) its bound state already has a bond far longer than in the gas, and so is partly reacted. On Si₃N₄ the precursor is taken up by reacting (Mo(CO)₆ → Mo(CO)₅* + CO), at about 10^-6 s⁻¹. Its calculated uptake is at least tenfold faster on Mo(110) by all 3 methods."}}, "run_times": {"about": "Measured hours of all the calculations that this pair draws on, most of which other records share. A card is a GPU.", "programs": ["dft", "dft", "PET-MAD-S 1.6.0", "simple-dftd3 1.7"], "r²SCAN+rVV10": {"core_hours": 2052.66}, "rev-vdW-DF2": {"core_hours": 291.3}, "optB88-vdW": {"core_hours": 291.4}, "HSE06-D3(BJ)": {"core_hours": 42.55, "card_hours": 0.11}, "ωB97M-V": {"core_hours": 193.93, "card_hours": 0.17}, "searches, and other runs": {"core_hours": 729.18, "card_hours": 0.31}}}